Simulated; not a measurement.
{"formula": "Cu2FeSiS4", "space_group": "I-42m", "property": "lattice thermal conductivity", "of": {"temperature_K": 600}, "method": {"name": "the phonons' Boltzmann equation with three-phonon, four-phonon and isotope scattering but none by spins, and wave-like tunnelling between branches, on forces from r²SCAN", "program": "The DFT code, phono3py 4.13 and FourPhonon 1.3, with our own scripts for the force constants", "known_error": "In our test of r²SCAN near 300 K on 7 crystals with such strongly damped phonons, it was typically a factor of 1.4 from the measured value, and mostly too low. None of those was a metal or a magnet, or held hydrogen."}, "notes": ["The crystal is taken as perfectly ordered, and any mixing of its elements on one kind of site, as in a solid solution, would usually lower the conductivity, and greatly if their masses differ widely.", "The conductivity is a mean over directions, for the perfect lattice as it is at 0 K, whether or not that survives to this temperature.", "The force constants were fitted to the forces in 68 randomly displaced supercells, with Born charges found by perturbation theory with PBEsol+U, on the crystal as relaxed in that, with a U of 3.5 eV on Fe.", "The strongest bonds set the cubic forces' share, which says little of a loosely held atom.", "The carriers' medians are weighted by the heat that each mode carries, and that of the free path needn't be the product of the other two. These medians follow whichever modes still carry the heat, so more scattering can raise them.", "Branches are counted from the lowest at each wavevector.", "The phonons' mesh has 1,210 wavevectors, and a listed mode's share of the heat is that of all its equivalent wavevectors together. The modes nearest Γ also stand for the longer waves that the mesh misses, so their shares, and those of the lowest frequencies, depend on the mesh. The four-phonon rates are sampled at random, so the lifetime and share of a mode that is scattered mostly that way can be far off.", "Tunnelling between branches is in the conductivity, and is left out of the shares of the heat and of the medians.", "The heat capacity and the diffusivity too are the vibrations' alone.", "Wavevectors q are in the reciprocal axes of the conventional cell.", "The remaining notes are on the crystal's structure and ground state.", "r²SCAN can choose the wrong magnetic order, or give one to a crystal that really has none."], "caution": "Some of these results are doubtful; see the notes after them.", "structure": {"cell": {"a": 5.263, "c": 10.304}, "sites": [["Cu", "4d", 0, 0.5, 0.25], ["Fe", "2a", 0, 0, 0], ["Si", "2b", 0, 0, 0.5], ["S", "8i", 0.2349, 0.2349, 0.378]], "relaxed_in": "r²SCAN", "starting_structure": "a calculated one from the Alexandria database"}, "values": {"conductivity_W_per_m_K": 3.3, "conductivity_by_axis_W_per_m_K": {"a": 3.4, "b": 3.4, "c": 3.2}, "isotopically_pure_conductivity_W_per_m_K": 3.3, "conductivity_in_100_nm_grains_W_per_m_K": 2.0, "conductivity_by_axis_within_one_100_nm_grain_W_per_m_K": {"a": 2.1, "b": 2.1, "c": 1.8}, "frequency_below_which_heat_is_carried_in_100_nm_grains_cm-1": {"50%": 50, "90%": 116}, "percent_of_heat_by_the_lowest_three_branches_in_100_nm_grains": 85, "lattice_thermal_diffusivity_mm2_per_s": 1.5, "isochoric_heat_capacity_MJ_per_m3_K": 2.24, "heat_carriers": {"median_free_path_nm": 74, "median_speed_km_per_s": 2.8, "median_lifetime_ps": 18, "percent_of_heat_capacity_that_carries_half_the_heat": 0.34}, "frequency_below_which_heat_is_carried_cm-1": {"50%": 42, "90%": 78}, "percent_of_heat_by_frequency_cm-1": {"0 to 20": 6, "20 to 40": 43, "40 to 60": 29, "60 to 80": 14, "80 to 100": 3, "100 to 120": 2, "120 to 140": 3, "over 140": 2}, "percent_of_heat_by_branch": {"1": 36, "2": 34, "3": 21, "4": 0, "5": 1, "6": 1, "7 to 24": 6}, "modes_that_carry_the_most_heat": [{"branch": 2, "at": "q = (1/11, 0, 0)", "equivalent_wavevectors": 4, "frequency_cm-1": 21, "speed_km_per_s": 3.4, "lifetime_ps": 90, "percent_of_heat": 5.6}, {"branch": 3, "at": "q = (1/11, 0, 0)", "equivalent_wavevectors": 4, "frequency_cm-1": 31, "speed_km_per_s": 5.3, "lifetime_ps": 35, "percent_of_heat": 5.2}, {"branch": 3, "at": "q = (1/11, 0, 1/5)", "equivalent_wavevectors": 8, "frequency_cm-1": 50, "speed_km_per_s": 5.4, "lifetime_ps": 16, "percent_of_heat": 4.7}, {"branch": 1, "at": "q = (1/11, 0, 0)", "equivalent_wavevectors": 4, "frequency_cm-1": 19, "speed_km_per_s": 3.3, "lifetime_ps": 75, "percent_of_heat": 4.4}, {"branch": 2, "at": "q = (1/11, 0, 1/5)", "equivalent_wavevectors": 8, "frequency_cm-1": 31, "speed_km_per_s": 3.3, "lifetime_ps": 36, "percent_of_heat": 4.0}, {"branch": 1, "at": "q = (1/11, 0, 1/5)", "equivalent_wavevectors": 8, "frequency_cm-1": 21, "speed_km_per_s": 2.4, "lifetime_ps": 60, "percent_of_heat": 3.3}, {"branch": 3, "at": "q = (0, 0, 1/5)", "equivalent_wavevectors": 2, "frequency_cm-1": 35, "speed_km_per_s": 5.3, "lifetime_ps": 33, "percent_of_heat": 2.9}, {"branch": 2, "at": "q = (1/11, 1/11, 1/5)", "equivalent_wavevectors": 8, "frequency_cm-1": 28, "speed_km_per_s": 2.5, "lifetime_ps": 46, "percent_of_heat": 2.5}], "heat_capacity_weighted_anharmonic_linewidth_percent_of_frequency": 5.1, "cubic_forces_at_classical_thermal_displacements_percent_of_harmonic": 28, "four_phonon_percent_of_heat_carrying_phonons_scattering": 24, "tunnelling_percent_of_conductivity": 6}, "ground_state": {"method": "r²SCAN", "program": "dft", "energy_above_hull_meV_per_atom": 0, "magnetic_order": "antiferromagnetic"}, "notes_on_the_results": {"notes": ["The forces are those of the antiferromagnetic state that was calculated, at 0 K. Its spins then have less symmetry than the crystal, so the fit averages the force constants over their domains, and misses the harmonic forces by 0.8%. Heat that the spins carry is left out, and so is their scattering of phonons. That scattering would lower the lattice's part, above all where the spins are disordered. In our test at 300 K, MnF₂, MnO and MnTe, and NiO and Fe₂O₃ with a U, came out at 0.7 to 1.4 times their measured conductivities, but Cr₂O₃ at 3.4 times.", "The conductivity would be 30% higher without four-phonon scattering, and unchanged in the relaxation-time approximation.", "Our own correction for the longest sound waves, which phono3py's mesh samples poorly, gives 17% of the conductivity.", "The grains' walls are taken to scatter every phonon. The conductivity in grains includes 0.22 W/(m K) of tunnelling, which was calculated again with the walls' scattering added to the modes' widths. The values by axis within one grain include tunnelling.", "Tunnelling isn't calculated again for the mean values without four-phonon scattering and with one isotope of each element, but is held at 0.22 W/(m K).", "By the fitted force constants, the lowest optical mode at Γ is 92 cm⁻¹, moving the atoms mostly perpendicular to c, with 45% of its kinetic energy on Cu, 32% on Fe and 22% on S; and the lowest mode of the waves that double the cell, at q = (1/2, 1/2, 0), is 65 cm⁻¹, moving the atoms mostly perpendicular to c, with 78% of its kinetic energy on Cu and 22% on S. A mode can be low because its atoms are heavy, so these shares needn't show which atom is held most loosely.", "At 600 K its phonons are strongly damped. Heat then also shifts their frequencies, which is left out, and can change the value by a third or more.", "A separate calculation of its harmonic spectrum, by frozen waves, found no imaginary mode at its own wavevectors.", "The remaining notes are on the crystal's structure and ground state.", "Without a U, the gap in r²SCAN of a compound with moments on an open d shell can be several times too narrow."]}, "run_times": {"this_property": ["Drawing of randomly displaced supercells: 2 s on 4 vCPUs (AMD EPYC).", "r²SCAN single point, 72 runs (spin-polarised): from 23 s (64 atoms, 2×2×2 k-mesh) to 2.6 min (80 atoms, 2×2×2 k-mesh) on 16 vCPUs, summing to 82 min.", "PBEsol+U single point, 4 runs (16 atoms, spin-polarised): from 13 s (24 k-points, light settings) to 25 s (50 k-points) on 4 vCPUs (Intel Xeon), summing to 75 s.", "PBEsol+U single point (16 atoms, 144 k-points, spin-polarised): 14 s on 16 vCPUs (Intel Xeon).", "PBEsol+U search for the lowest filling of the orbitals, 2 runs (16 atoms, spin-polarised, light settings): 22 s (15 k-points) and 27 s (12 k-points) on 4 vCPUs (Intel Xeon).", "PBEsol+U relaxation (16 atoms, 50 k-points, spin-polarised, 5 steps): 30 s on 16 vCPUs (Intel Xeon).", "PBEsol+U single point with band energies, 3 runs (16 atoms, 144 k-points, spin-polarised): from 39 s (bands at 56 k-points) to 43 s (bands at 65 k-points) on 16 vCPUs (Intel Xeon), summing to 2.0 min.", "PBEsol+U DFPT permittivity and Born charges with their ground state (16 atoms, 100 k-points, further k-points of its own for the field's response, spin-polarised): 3.2 min on 16 vCPUs (Intel Xeon).", "phono3py and FourPhonon, phonon Boltzmann transport with three-phonon scattering and randomly sampled four-phonon processes, after a fit of force constants to given forces (8 atoms, 1,210 three-phonon q-points): 3.6 min on 16 vCPUs (AMD EPYC).", "Together these used 25 vCPU-hours."]}}